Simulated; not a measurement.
{"formula": "Zr2VRu5B2", "space_group": "P4/mbm", "property": "plasma frequency and Fermi velocity", "method": {"name": "r²SCAN", "program": "The DFT code and BoltzTraP2 26.3.1", "known_error": "In our tests on 28 metals, its plasma frequencies missed the measured ones by 13% in the median and were mostly too high, most of all in the magnets Fe and FeSn, at 1.7 and 2.6 times the measured."}, "notes": ["BoltzTraP2 interpolated the bands from 539 irreducible k-points. The sums over the Fermi surface are at 300 K, without spin–orbit coupling. The plasma frequency is Drude's, unscreened. All electrons are taken to have one mean free path λ, which isn't calculated. Correlations that make electrons heavier are left out."], "structure": {"cell": {"a": 9.325, "c": 3.053}, "sites": [["Zr", "4g", 0.1758, 0.6758, 0], ["V", "2a", 0, 0, 0], ["Ru", "2c", 0, 0.5, 0.5], ["Ru", "8j", 0.0694, 0.2132, 0.5], ["B", "4g", 0.3769, 0.8769, 0]], "relaxed_in": "r²SCAN", "starting_structure": "a calculated one from the Alexandria database"}, "values": {"plasma_frequency_eV": 2.74, "rms_fermi_velocity_1e5_m_per_s": 3.56, "resistivity_times_mean_free_path_1e-16_ohm_m2": 25.0, "lowest_plasma_frequency_eV": 2.7, "highest_plasma_frequency_eV": 2.81, "resistivity_times_mean_free_path_along_best_axis_1e-16_ohm_m2": 22.7, "resistivity_times_mean_free_path_along_worst_axis_1e-16_ohm_m2": 26.4}, "ground_state": {"method": "r²SCAN", "program": "dft", "energy_above_hull_meV_per_atom": 0, "magnetic_order": "none"}, "notes_on_the_results": {"notes": ["The plasma frequency is 2.70 eV in the ab plane and 2.81 along c, with a root mean square of 2.74. On their own k-mesh, these sums have 0.30 states per eV and atom at the Fermi level.", "The resistivity times λ is 26.4 × 10⁻¹⁶ Ω m² in the ab plane and 22.7 along c, with a harmonic mean of 25.0."]}, "run_times": {"this_property": ["r²SCAN single point with band energies, 7 runs (20 atoms, 162 k-points): from 19 s (bands at 45 k-points) to 47 s (bands at 539 k-points) on 16 vCPUs (Intel Xeon), summing to 4.0 min.", "BoltzTraP2, band interpolation and Boltzmann transport, 4 runs (20 atoms): from 2 s (10 bands, 45 irreducible k-points) to 3 s (11 bands, 539 irreducible k-points) on 4 vCPUs (AMD EPYC), summing to 9 s.", "Together these used 64 vCPU-minutes."]}}